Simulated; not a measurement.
{"formula": "La10Ge3Bi3", "space_group": "P-62m", "property": "plasma frequency and Fermi velocity", "method": {"name": "r²SCAN", "program": "The DFT code and BoltzTraP2 26.3.1", "known_error": "In our tests on 28 metals, its plasma frequencies missed the measured ones by 13% in the median and were mostly too high, most of all in the magnets Fe and FeSn, at 1.7 and 2.6 times the measured."}, "notes": ["BoltzTraP2 interpolated the bands from 1600 irreducible k-points. The sums over the Fermi surface are at 300 K, without spin–orbit coupling. The plasma frequency is Drude's, unscreened. All electrons are taken to have one mean free path λ, which isn't calculated. Correlations that make electrons heavier are left out.", "These are the figures of the magnetic order that is given, and can change much with that order.", "The remaining notes are on the crystal's structure and ground state.", "r²SCAN can give a metal moments that are too large, or that the real one lacks, and can choose the wrong order."], "values": {"plasma_frequency_eV": 1.79, "rms_fermi_velocity_1e5_m_per_s": 2.52, "resistivity_times_mean_free_path_1e-16_ohm_m2": 44.4, "lowest_plasma_frequency_eV": 1.56, "highest_plasma_frequency_eV": 2.18, "resistivity_times_mean_free_path_along_best_axis_1e-16_ohm_m2": 32.3, "resistivity_times_mean_free_path_along_worst_axis_1e-16_ohm_m2": 54.6, "spin_polarisation_of_current_percent": 73}, "structure": {"cell": {"a": 9.438, "c": 6.796}, "sites": [["La", "3f", 0.2519, 0, 0], ["La", "3g", 0.7473, 0, 0.5], ["La", "4h", "1/3", "2/3", 0.2343], ["Ge", "3f", 0.6183, 0, 0], ["Bi", "3g", 0.3893, 0, 0.5]], "relaxed_in": "r²SCAN", "starting_structure": "a calculated one from the Alexandria database"}, "ground_state": {"method": "r²SCAN", "program": "dft", "energy_above_hull_meV_per_atom": 72, "magnetic_order": "ferromagnetic"}, "notes_on_the_results": {"notes": ["The plasma frequency is 1.56 eV in the ab plane and 2.18 along c, with a root mean square of 1.79.", "The resistivity times λ is 54.6 × 10⁻¹⁶ Ω m² in the ab plane and 32.3 along c, with a harmonic mean of 44.4.", "The mean plasma frequency is 1.67 eV for the majority spin and 0.66 eV for the minority spin, which add in squares. In these sums the two spins have 0.39 and 0.25 states per eV and atom, with root-mean-square velocities of 3.01 and 1.47 × 10⁵ m/s. With one relaxation time, the current's spin polarisation is 73%, in favour of the majority spin."]}, "run_times": {"this_property": ["r²SCAN single point with band energies, 13 runs (16 atoms, 216 k-points, spin-polarised): from 2.7 min (bands at 20 k-points) to 11 min (bands at 112 k-points) on 16 vCPUs, summing to 83 min.", "BoltzTraP2, band interpolation and Boltzmann transport, 6 runs (16 atoms, 18 bands): from 3 s (20 irreducible k-points) to 35 s (1,600 irreducible k-points) on 4 vCPUs (AMD EPYC), summing to 61 s.", "Together these used 22 vCPU-hours."]}}